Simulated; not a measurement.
{"formula": "Ba3Au8Bi3", "space_group": "C2/m", "property": "Bader charges", "method": {"name": "r²SCAN+rVV10, with Bader's analysis of the density", "program": "our DFT code", "known_error": "In our tests on over 100 crystals, our DFT code's and VASP's mean charges of an element differed by 0.01 e in the median, and by about 0.3 e at most, in perchlorates, where our DFT code's match a calculation with all the electrons."}, "notes": ["Sites are numbered by element in the order of the structure's list, and are given only where an element's atoms differ by 0.05 e or more.", "A Bader charge is not an oxidation state: in a salt it's usually smaller, and in an alloy it also counts how the atoms share the space.", "Our own script averages the atoms' charges, and gives any maximum of the density on a bond between two like atoms of a non-metal or metalloid to those atoms.", "Electrons between the atoms, as in an electride, count as an atom's unless the density has a maximum there.", "The values leave out spin–orbit coupling."], "structure": {"cell": {"a": 17.991, "b": 4.756, "c": 10.231, "beta": 123.76}, "sites": [["Ba", "2a", 0, 0, 0], ["Ba", "4i", 0.3037, 0, 0.3428], ["Au", "4i", 0.117, 0, 0.378], ["Au", "4i", 0.1316, 0, 0.8435], ["Au", "4i", 0.3568, 0, 0.7286], ["Au", "4i", 0.4926, 0, 0.2924], ["Bi", "2c", 0, 0, 0.5], ["Bi", "4i", 0.3262, 0, 0.9726]], "relaxed_in": "r²SCAN+rVV10", "starting_structure": "a calculated one from the Alexandria database"}, "values": {"mean_charges_e": {"Ba": 1.35, "Au": -0.57, "Bi": 0.17}, "charges_of_unlike_sites_e": {"Au1": -0.57, "Au2": -0.63, "Au3": -0.63, "Au4": -0.45, "Bi1": 0.25, "Bi2": 0.13}, "mean_basin_volumes_Å3": {"Ba": 25.8, "Au": 25.5, "Bi": 27.5}}, "ground_state": {"method": "r²SCAN+rVV10", "program": "our DFT code", "energy_above_hull_meV_per_atom": 66, "magnetic_order": "none"}, "run_times": {"this_property": ["Our DFT code, r²SCAN+rVV10 single point with Bader charges (14 atoms, 288 k-points): 32 s on 16 vCPUs (AMD EPYC)."]}}